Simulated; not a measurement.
{"formula": "LiRhCu6", "space_group": "P-6m2", "property": "plasma frequency and Fermi velocity", "method": {"name": "r²SCAN", "program": "The DFT code and BoltzTraP2 26.3.1", "known_error": "In our tests on 28 metals, its plasma frequencies missed the measured ones by 13% in the median and were mostly too high, most of all in the magnets Fe and FeSn, at 1.7 and 2.6 times the measured."}, "notes": ["BoltzTraP2 interpolated the bands from 444 irreducible k-points. The sums over the Fermi surface are at 300 K, without spin–orbit coupling. The plasma frequency is Drude's, unscreened. All electrons are taken to have one mean free path λ, which isn't calculated. Correlations that make electrons heavier are left out."], "values": {"plasma_frequency_eV": 4.36, "rms_fermi_velocity_1e5_m_per_s": 4.48, "resistivity_times_mean_free_path_1e-16_ohm_m2": 12.3, "lowest_plasma_frequency_eV": 4.22, "highest_plasma_frequency_eV": 4.63, "resistivity_times_mean_free_path_along_best_axis_1e-16_ohm_m2": 11.3, "resistivity_times_mean_free_path_along_worst_axis_1e-16_ohm_m2": 12.9}, "structure": {"cell": {"a": 5.131, "c": 4.188}, "sites": [["Li", "1a", 0, 0, 0], ["Rh", "1d", "1/3", "2/3", 0.5], ["Cu", "3j", 0.5013, 0.4987, 0], ["Cu", "3k", 0.8304, 0.1696, 0.5]], "relaxed_in": "r²SCAN", "starting_structure": "a calculated one from the Alexandria database"}, "ground_state": {"method": "r²SCAN", "program": "dft", "energy_above_hull_meV_per_atom": 20, "magnetic_order": "none"}, "notes_on_the_results": {"notes": ["The plasma frequency is 4.22 eV in the ab plane and 4.63 along c, with a root mean square of 4.36. On their own k-mesh, these sums have 0.43 states per eV and atom at the Fermi level.", "The resistivity times λ is 12.9 × 10⁻¹⁶ Ω m² in the ab plane and 11.3 along c, with a harmonic mean of 12.3."]}, "run_times": {"this_property": ["r²SCAN single point with band energies, 2 runs (8 atoms, 640 k-points): 23 s (bands at 72 k-points) and 35 s (bands at 189 k-points) on 4 vCPUs (Intel Xeon).", "r²SCAN single point with band energies, 3 runs (8 atoms, 640 k-points): from 18 s to 55 s (both of those: bands at 320 k-points) on 16 vCPUs (Intel Xeon), summing to 97 s.", "BoltzTraP2, band interpolation and Boltzmann transport, 3 runs (8 atoms, 5 bands): from 6 s (72 irreducible k-points) to 7 s (444 irreducible k-points) on 4 vCPUs (AMD EPYC), summing to 20 s.", "Together these used 31 vCPU-minutes."]}}